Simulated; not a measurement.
{"fragment": "O2", "formula": "O2", "face": "δ-Ni₂Si(100)", "about": "Part of a network of reactions for the thermal atomic layer deposition of Ni2Si on itself. The slab was cut from the crystal at rev-vdW-DF2's lattice (a = 5.016, b = 3.715, c = 7.040 Å), and is 6.9 Å thick, with its lowest 44% of atoms held and Ni outermost. In rev-vdW-DF2 it had the lowest surface energy, by only 1 to 3%, of 57 endings of 9 low-index faces that aren't polar, each in its smallest cell, at chemical potentials midway between those of the film's equilibria with its two neighbouring solids. In rev-vdW-DF2's tests of this slab with Cl, CO and an adatom, a finer k-mesh than the energies' moved an energy of adsorption by up to 0.007 eV (0.5%), a wider cell (where the site was the same) by 0.009 eV (0.7%), and more held layers by 0.07 eV (5.0%), where the percentages are of those energies' mean size. The film is taken to be this form of the crystal, though it may grow in another, or be amorphous.", "method": "Plane-wave PAW DFT. rev-vdW-DF2 made the structures and vibrations, from starts that learned potentials proposed, and r²SCAN+rVV10, optB88-vdW and RPBE are single points on those structures. optB88-vdW is close kin to rev-vdW-DF2, so their agreement shows little, and RPBE has no dispersion, so it binds large fragments too weakly. A star marks what is adsorbed. Each fragment is alone in its cell on a clean face, where a film that grows is crowded and rough. Energies are electronic, with no zero-point energy unless they say so. The slab is Ni48Si24, with its lowest 32 atoms held, in a cell of 1.05 nm² by 22.5 Å, with a dipole correction. Its k-mesh is 2×2 shifted for structures and 3×3 for energies, which are extrapolated from a Gaussian smearing of 0.2 eV. Each energy had a search for lower electronic states. rev-vdW-DF2's also tested for a magnet, and the other methods have spin only where it found one. Free molecules and solids were relaxed in rev-vdW-DF2 too, in cells and meshes of their own, and each method has one cutoff for them and the slab. Atoms count as bonded within 1.22 times the sum of their covalent radii plus 0.1 Å, and hollows of different stacking aren't told apart. Wavenumbers are with the slab held still, so by the reduced mass the stretch of a bond to one of its atoms is too low, by up to about half where that atom is much the lighter.", "search": "The learned potential PET-MAD relaxed 40 starts, which were made by bringing the free molecule down onto the face, and as that could put its centre on the slab, 24 more that were docked. It then tried 16 changes to the lowest. Another learned potential relaxed 48 more starts. DFT relaxed 4 of the proposed structures.", "known_errors": ["Against 9 binding energies of H, O and small molecules on Ru, Rh and Ir, derived from measurements, the mean absolute error was 0.33 eV (29% of the mean size) in rev-vdW-DF2, 0.49 (43%) in r²SCAN+rVV10, 0.33 (29%) in optB88-vdW and 0.29 (25%) in RPBE. In rev-vdW-DF2, all of them were too strong. RPBE's error is mostly that of NH₃ and two alkanes, which it binds too weakly or not at all. In rev-vdW-DF2, 7 differences between them of over 0.2 eV (0.61 on average) were 25% off, and 100% had the right sign. So rev-vdW-DF2 missed our pass mark (0.2 eV and 25%, with differences under 50% off and 85% right in sign). Trends between faces are barely tested. No measured case had a halogen, a precursor or a large ligand, or was on Mo or a compound.", "A random 75 early fragments were searched again, about three times as hard and from another seed. In rev-vdW-DF2 that found a state over 0.1 eV lower (3% of a mean formation energy) in 6 of them, by at most 0.8 eV. The larger ones among them had had about 50 to 65 starts on PET-MAD, where later ones have 112."], "first_starts_that_became_something_else_on_PET-MAD": {"2 O*": 9}, "adsorption_energy_eV": {"reaction": "O2(g) → O2*", "unpaired_electrons_in_the_gas": 2, "rev-vdW-DF2": -1.79, "r²SCAN+rVV10": -1.76, "optB88-vdW": -1.85, "RPBE": -1.15, "range": "0.70 eV, 43% of their mean size (0.09 eV without RPBE)", "signs": "agree"}, "formation_energy_eV": {"reaction": "2 H2O(g) → O2* + 2 H2(g)", "rev-vdW-DF2": 3.06, "r²SCAN+rVV10": 3.21, "optB88-vdW": 2.92, "RPBE": 3.57, "range": "0.65 eV, 20% of their mean size (0.29 eV without RPBE)", "signs": "agree"}, "desorption": {"about": "Whole, by detailed balance with an ideal gas, assuming that every collision sticks with no barrier, on 15 sites a nm². It may react sooner. The adsorbate's atoms vibrate harmonically on a rigid slab, with imaginary modes and those under 50 cm⁻¹ raised to that, which understates the entropy of what is loosely bound.", "°C": [200, 300, 400], "rev-vdW-DF2_zero_point_change_on_adsorbing_eV": 0.04, "free_energy_of_adsorption_at_10_Pa_eV": {"rev-vdW-DF2": [-0.61, -0.37, -0.13], "r²SCAN+rVV10": [-0.58, -0.34, -0.1], "optB88-vdW": [-0.67, -0.43, -0.19], "RPBE": [0.03, 0.27, 0.51]}, "log10_rate_constant_per_s": {"rev-vdW-DF2": [-2.3, 0.9, 3.1], "r²SCAN+rVV10": [-2.0, 1.1, 3.3], "optB88-vdW": [-3.0, 0.3, 2.6], "RPBE": [4.5, 6.5, 7.9], "range": [7.5, 6.2, 5.3], "range_without_RPBE": [1.0, 0.8, 0.7]}}, "in_rev-vdW-DF2": {"bonded": "O to 1 Ni; O to 1 Si", "bonds_to_the_slab_Å": {"O1–Ni(s)": [1.79], "O2–Si(s)": [1.7]}, "own_bonds_Å": {"O1–O2": 1.5}, "bader_charge_e": -1.25, "bader_charges_e": {"O1": -0.43, "O2": -0.82}, "work_function_eV": {"clean": 4.95, "with_it": 5.51}, "d_band_centre_of_the_bonded_atoms_when_clean_eV": -1.33, "largest_move_of_a_slab_atom_Å": 0.15, "wavenumbers_cm-1": "93 115 209 493 576 630", "poses_and_their_eV_above_it_on_the_structures_mesh": [["O to 1 Ni; O to 1 Si", 0.0], ["O to 1 Ni (×2)", 0.22], ["O to 1 Ni; O to 1 Ni and 1 Si", 0.26]], "structure_Å": "O1 0.00 0.00 1.57; O2 -0.99 -1.05 1.17; Ni(s) 0.70 0.73 0.09; Si(s) -0.95 -1.01 -0.53"}, "doubts": ["Some of these results are doubtful; see the notes after them."], "notes_on_the_results": {"doubts": ["In DFT 1 of its 4 starts didn't stay whole, and the lowest of those became 2 O*, so this minimum may be a high and short-lived one, whose energy is no guide to how strongly the face binds it."]}, "run_times": ["a search for a fragment's poses with the learned potential PET-MAD (74 atoms): 248 s on 16 vCPUs (AMD EPYC).", "relaxations with a learned potential, and not DFT (74 atoms): 10 s on one shared H100.", "rev-vdW-DF2 relaxation of a slab, 5 runs (72 to 74 atoms): 23 to 156 s each on 16 vCPUs (AMD EPYC).", "rev-vdW-DF2 single point on a slab, with a search for lower electronic states, 3 runs (72 to 74 atoms): 21 to 219 s each on 16 vCPUs (AMD EPYC).", "r²SCAN+rVV10 single point on a slab, with a search for lower electronic states, 2 runs (72 to 74 atoms): 89 to 105 s each on 16 vCPUs (AMD EPYC).", "optB88-vdW single point on a slab, with a search for lower electronic states, 2 runs (72 to 74 atoms): 32 to 48 s each on 16 vCPUs (AMD EPYC).", "RPBE single point on a slab, with a search for lower electronic states, 2 runs (72 to 74 atoms): 26 to 40 s each on 16 vCPUs (AMD EPYC).", "rev-vdW-DF2 force constants of an adsorbate by finite differences in the DFT code (74 atoms): 132 s on 16 vCPUs (AMD EPYC)."]}